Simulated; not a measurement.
{"formula": "Pd4Au3Zn2", "space_group": "C2/m", "property": "optical response and colour of a metal", "method": {"name": "r²SCAN", "program": "dft", "known_error": "In our tests on 21 metals, its reflectance near 633 nm missed the measured one by 4 percentage points in the median, but by 19 to 28 in copper, TiN and AuAl₂, and in an earlier test by 38 in VN."}, "notes": ["The spectrum is that of independent particles, without local fields or spin–orbit coupling. The free electrons' damping isn't calculated, but taken as 0.1 eV. The transitions between bands are smeared by 0.1 eV, and their lifetimes, which would smooth peaks and dips, are left out.", "A reflectance is a flat surface's at normal incidence, and the colour is that of its mirror reflection in daylight. They and ε are means over polarisations. The film is free-standing and has that mean ε, and the sunlight is AM1.5G. The sphere is far smaller than the wavelength, and a value for a range is a mean over photon energy.", "r²SCAN puts the filled d bands of Au too high, so any transitions from them begin too low, in a true metal by some tenths of an eV.", "The lowest plasmon is taken as the first energy at which ε₁ rises through zero with an ε₂ under 2, or under 5 if that zero is sharp."], "structure": {"cell": {"a": 8.729, "b": 3.931, "c": 8.443, "beta": 105.99}, "sites": [["Pd", "4i", 0.0064, 0, 0.3281], ["Pd", "4i", 0.3315, 0, 0.1132], ["Au", "2a", 0, 0, 0], ["Au", "4i", 0.3351, 0, 0.442], ["Zn", "4i", 0.3308, 0, 0.7857]], "relaxed_in": "r²SCAN", "starting_structure": "a calculated one from the Alexandria database"}, "values": {"unscreened_plasma_energy_of_free_electrons_eV": 5.94, "least_unscreened_plasma_energy_over_polarisations_eV": 5.11, "polarisation_of_plasmon_and_onset": "in the direction in which the crystal conducts best", "lowest_plasmon_eV": null, "interband_onset_eV": null, "reflectance_percent": {"450 nm": 52, "550 nm": 57, "633 nm": 61, "650 nm": 61}, "permittivity_at_633_nm": {"ε1": -7.0, "ε2": 16}, "interband_ε2": {"0.5 eV": 53, "0.75 eV": 29, "1 eV": 24, "1.25 eV": 20, "1.5 eV": 20, "2 eV": 16, "3 eV": 10, "5 eV": 5.3}, "plasmonic_quality_−ε1/ε2_at_633_nm": 0.43, "colour_CIELAB": {"L*": 80, "a*": 1, "b*": 5, "C*": 5}, "sunlight_absorbed_by_an_opaque_piece_percent": 35, "daylight_through_a_10_nm_film_percent": 29, "width_of_hyperbolic_range_eV": 0.0, "absorption_of_a_small_sphere_in_water_um2_per_um3": {"400 to 700 nm": 20, "700 to 1350 nm": 5.3}, "mean_interband_ε2_from_800_to_2500_nm": 26}, "ground_state": {"method": "r²SCAN", "program": "dft", "energy_above_hull_meV_per_atom": 54, "magnetic_order": "none"}, "notes_on_the_results": {"notes": ["The free electrons' plasma energy is 5.94 eV (7.0 at 24° from a, 5.6 at 40° from c and 5.1 along b). The plasmon is given for light polarised in the direction in which the crystal conducts best. That polarisation's ε₁ first rises through zero at 6.21 eV, but with an ε₂ of 4.0 that is too damped to count as a plasmon. With such a loss a zero counts only if its width is under a fifth of its energy, and this one's width is more than that energy. That polarisation has no plasmon up to 24 eV.", "For light polarised in the direction in which the crystal conducts best, the ε₂ of the transitions between bands is already over 1 at 0.3 eV, the lowest energy that is looked at, so no onset is given.", "At 633 nm, depending on the polarisation, the reflectance runs from 58 to 62%, a contrast of 4 points.", "The absorption of a small sphere of it in water has no strong, clear peak between 0.5 and 5 eV, but rises to 80 μm² per μm³ by 5 eV. The sphere's plasmon needs ε₁ near −3.5 and a small ε₂.", "From 7.27 eV to 8 eV, the highest that is looked at, ε₁ is negative for one polarisation and positive for another, and that is the widest of several such stretches. But to count as hyperbolic it has to be larger in size than ε₂ in both, and no such range is 0.05 eV wide. Within that stretch it comes nearest at 7.64 eV, where ε is −0.07 + 3.9i at 33° from c and 0.22 + 3.5i at 17° from a."]}, "run_times": {"this_property": ["r²SCAN single point with independent-particle optics (9 atoms, 480 k-points, 240-point k-mesh for the optics, 142 bands, k·p interpolation between the k-points): 3.1 min on 4 vCPUs (AMD EPYC)."]}}